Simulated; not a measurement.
{"fragment": "cyclo[CH(SiI)CHCHCHCH]", "formula": "SiC5H5I", "face": "CsCl-type RuSi(110)", "about": "Part of a network of reactions for the thermal atomic layer deposition of RuSi on itself. The slab was cut from the crystal at rev-vdW-DF2's lattice (a = 2.931 Å), and is 6.3 Å thick, with its lowest 50% of atoms held and Ru and Si outermost. In rev-vdW-DF2 it had the lowest surface energy of 8 endings of 5 low-index faces that aren't polar, each in its smallest cell, at chemical potentials midway between those of the film's equilibria with its two neighbouring solids. In rev-vdW-DF2's tests of this slab with Cl, CO and an adatom, a finer k-mesh than the energies' moved an energy of adsorption by up to 0.03 eV (1.5%), a wider cell (where the site was the same) by 0.02 eV (1.1%), and more held layers by 0.04 eV (2.2%), where the percentages are of those energies' mean size. The film is taken to be this form of the crystal, though it may grow in another, or be amorphous.", "method": "Plane-wave PAW DFT. rev-vdW-DF2 made the structures and vibrations, from starts that learned potentials proposed, and r²SCAN+rVV10, optB88-vdW and RPBE are single points on those structures. optB88-vdW is close kin to rev-vdW-DF2, so their agreement shows little, and RPBE has no dispersion, so it binds large fragments too weakly. A star marks what is adsorbed. Each fragment is alone in its cell on a clean face, where a film that grows is crowded and rough. Energies are electronic, with no zero-point energy unless they say so. The slab is Ru32Si32, with its lowest 32 atoms held, in a cell of 0.97 nm² by 22.5 Å, with a dipole correction. Its k-mesh is 2×2 shifted for structures and 3×3 for energies, which are extrapolated from a Gaussian smearing of 0.2 eV. Each energy had a search for lower electronic states. rev-vdW-DF2's also tested for a magnet, and the other methods have spin only where it found one. Free molecules and solids were relaxed in rev-vdW-DF2 too, in cells and meshes of their own, and each method has one cutoff for them and the slab. Atoms count as bonded within 1.22 times the sum of their covalent radii plus 0.1 Å, and hollows of different stacking aren't told apart. Wavenumbers are with the slab held still, so by the reduced mass the stretch of a bond to one of its atoms is too low, by up to about half where that atom is much the lighter.", "search": "The learned potential PET-MAD relaxed 112 starts, which were made by docking it at random sites. It then tried 96 changes to the lowest. Another learned potential relaxed 144 more starts. DFT relaxed 2 of the proposed structures.", "known_errors": ["Against 9 binding energies of H, O and small molecules on Ru, Rh and Ir, derived from measurements, the mean absolute error was 0.33 eV (29% of the mean size) in rev-vdW-DF2, 0.49 (43%) in r²SCAN+rVV10, 0.33 (29%) in optB88-vdW and 0.29 (25%) in RPBE. In rev-vdW-DF2, all of them were too strong. RPBE's error is mostly that of NH₃ and two alkanes, which it binds too weakly or not at all. In rev-vdW-DF2, 7 differences between them of over 0.2 eV (0.61 on average) were 25% off, and 100% had the right sign. So rev-vdW-DF2 missed our pass mark (0.2 eV and 25%, with differences under 50% off and 85% right in sign). Trends between faces are barely tested. No measured case had a halogen, a precursor or a large ligand, or was on Mo or a compound.", "A random 75 early fragments were searched again, about three times as hard and from another seed. In rev-vdW-DF2 that found a state over 0.1 eV lower (3% of a mean formation energy) in 6 of them, by at most 0.8 eV. The larger ones among them had had about 50 to 65 starts on PET-MAD, where later ones have 112."], "first_starts_that_became_something_else_on_PET-MAD": {"[I][Si]1[CH]2[CH][CH][CH][CH]21*": 22, "cyclo[CH(Si)CHCHCHCH]* + I*": 8, "[CH]1[CH][CH]2[Si][CH]2[CH]1* + I*": 3, "cyclo[C(SiHI)CHCHCHCH]*": 1, "others": 1}, "formation_energy_eV": {"reaction": "HI(g) + SiH4(g) + 5 CH4(g) → cyclo[CH(SiI)CHCHCHCH]* + 10 H2(g)", "rev-vdW-DF2": 3.03, "r²SCAN+rVV10": 3.7, "optB88-vdW": 3.23, "RPBE": 5.44, "range": "2.41 eV, 63% of their mean size (0.67 eV without RPBE)", "signs": "agree"}, "in_rev-vdW-DF2": {"bonded": "Si to 2 Ru and 1 Si; C to 1 Ru (×4)", "bonds_to_the_slab_Å": {"Si2–Ru(s)": [2.43, 2.43], "Si2–Si(s)": [2.58], "C5–Ru(s)": [2.36], "C7–Ru(s)": [2.28], "C9–Ru(s)": [2.28], "C11–Ru(s)": [2.36]}, "own_bonds_Å": {"I1–Si2": 2.52, "Si2–C3": 1.98, "C3–C5": 1.52, "C5–C7": 1.42, "C7–C9": 1.49, "C3–C11": 1.52, "C9–C11": 1.42}, "bader_charge_e": -0.05, "bader_charges_e": {"I1": -0.49, "Si2": 1.19, "C3": -0.57, "C5": -0.11, "C7": -0.12, "C9": -0.12, "C11": -0.11}, "work_function_eV": {"clean": 5.14, "with_it": 4.7}, "d_band_centre_of_the_bonded_atoms_when_clean_eV": -1.33, "largest_move_of_a_slab_atom_Å": 0.25, "wavenumbers_cm-1": "22 40 91 140 164 166 231 251 322 355 384 407 573 649 743 765 794 796 869 909 917 960 961 1035 1039 1052 1150 1224 1298 1326 1377 2876 3081 3087 3096 3101", "poses_and_their_eV_above_it_on_the_structures_mesh": [["Si to 2 Ru and 1 Si; C to 1 Ru (×4)", 0.0], ["I to 1 Ru; Si to 2 Ru and 1 Si; C to 1 Ru (×4)", 0.31]], "structure_Å": "I1 0.00 0.00 3.88; Si2 1.16 -0.82 1.81; C3 2.67 -1.88 2.53; H4 2.52 -1.78 3.62; C5 4.09 -1.43 2.24; H6 4.45 -0.47 2.61; C7 4.93 -2.57 2.15; H8 5.96 -2.59 2.50; C9 4.07 -3.78 2.15; H10 4.44 -4.75 2.50; C11 2.72 -3.37 2.24; H12 1.93 -4.03 2.61; Si(s) 2.44 -1.72 -0.24; Ru(s) -0.10 -1.70 -0.07; Ru(s) 1.57 0.67 -0.08; Ru(s) 4.91 -1.71 0.04; Ru(s) 3.25 -4.05 0.04"}, "run_times": ["a search for a fragment's poses with the learned potential PET-MAD (76 atoms): 461 s on 16 vCPUs (Intel Xeon).", "relaxations with a learned potential, and not DFT (76 atoms): 23 s on one shared H100.", "rev-vdW-DF2 relaxation of a slab, 3 runs (64 to 76 atoms): 22 to 70 s each on 16 vCPUs (AMD EPYC, Intel Xeon).", "rev-vdW-DF2 single point on a slab, with a search for lower electronic states, 3 runs (64 to 76 atoms): 13 to 392 s each on 16 vCPUs (AMD EPYC, Intel Xeon).", "r²SCAN+rVV10 single point on a slab, with a search for lower electronic states, 2 runs (64 to 76 atoms): 57 to 129 s each on 16 vCPUs (AMD EPYC).", "optB88-vdW single point on a slab, with a search for lower electronic states, 2 runs (64 to 76 atoms): 25 to 31 s each on 16 vCPUs (AMD EPYC).", "RPBE single point on a slab, with a search for lower electronic states, 2 runs (64 to 76 atoms): 15 to 18 s each on 16 vCPUs (AMD EPYC).", "rev-vdW-DF2 force constants of an adsorbate by finite differences in the DFT code, 2 runs (76 atoms): 303 to 317 s each on 16 vCPUs (AMD EPYC)."]}